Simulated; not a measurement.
{"formula": "VS", "space_group": "Cmcm", "property": "core-level shift in X-ray photoemission", "of": {"line": "V 2p", "reference": "vanadium, in space group 229"}, "method": {"name": "r²SCAN without spin–orbit coupling, with a core electron taken out of one atom in a supercell of 32 atoms, and the valence electrons relaxed (ΔSCF). Our own script subtracts the reference crystal's result", "program": "VASP 6.6.1, with our DFT code and pydefect 0.10.1 for a charged supercell's images", "known_error": "Our only tests on magnets were ten lines of Fe, Co, Ni, NiO, Co₃Sn₂S₂, CuBi₂O₄ and VN (to which r²SCAN gives moments), of which divalent Cu's lay 1.5 eV below the measured one, and the others from 0.7 below to 0.4 above, while in ionic oxides without moments most lines were about 1 eV too high."}, "notes": ["The hole leaves the supercell charged. The screening part includes a correction of +0.26 eV for its periodic images, with the electrons' permittivity of 9.5 to 11.0 that our DFT code gives in PBEsol+U.", "Counted from the valence band's top, as the known error's measurements of such crystals are too, a shift tells as much of that top as of the atom's charge. Counted from the Fermi level, as most spectra are, the line would lie higher by up to that top's real distance from the conduction band. The top is r²SCAN's, whose error differs between kinds of state, so a small shift between two crystals with unlike tops may be the functional's.", "A positive shift is a higher binding energy than the reference's. The initial-state part is from the level's depth in the ground state, and the screening part is positive where the hole is screened less well than in the reference. Satellites, vibrations and surfaces are left out.", "The level's depth is from the crystal's own cell, and the screening part from two runs of the supercell with the same settings, with the hole and without. There the hole's atom is a species of its own, and the others may have softer PAW files.", "The reference was calculated at its measured structure.", "The remaining notes are on the crystal's structure and ground state.", "The crystal's structure is within 0.1 Å of space group P6_3/mmc.", "r²SCAN can choose the wrong magnetic order, or give one to a crystal that really has none."], "caution": "The crystal's structure or ground state is in some doubt; see the notes after the results.", "structure": {"cell": {"a": 3.483, "b": 6.154, "c": 5.848}, "sites": [["V", "4a", 0, 0, 0], ["S", "4c", 0, 0.3296, 0.25]], "relaxed_in": "r²SCAN", "starting_structure": "a measured one from the Crystallography Open Database"}, "values": {"binding_energy_from_the_valence_band_top_eV": 512.37, "binding_energy_shift_eV": 0.27, "initial_state_part_eV": -0.7, "screening_part_eV": 0.97, "counted_from": "the valence band's top", "reference_counted_from": "the Fermi level"}, "ground_state": {"method": "r²SCAN", "program": "our DFT code", "energy_above_hull_meV_per_atom": 0, "magnetic_order": "antiferromagnetic"}, "notes_on_the_results": {"notes": ["The spins were started in the crystal's antiferromagnetic order. The reference, vanadium, is calculated with no moments allowed, so any shift includes what the moments themselves do. The calculated moment on V, if it is real, would split the line into a multiplet. That is left out, since the level is averaged over both spins, so a spectrum's tallest peak may lie elsewhere. The hole changes its atom's valence moment from 2.2 to 3.1 μB. A real line then has satellites, and this is the energy of its best screened part.", "The remaining notes are on the crystal's structure and ground state.", "Its volume ends 11% larger than in the measured structure from which it began, which is beyond the usual error.", "The crystal's relaxation began in space group Pnma with 8 atoms in the primitive cell, and ended within 0.03 Å of the higher symmetry of space group Cmcm.", "In its magnetic order, a distortion shifts atoms by up to 0.09 Å, which is averaged out in the structure that is given.", "Without a U, the gap in r²SCAN of a compound with moments on an open d shell can be several times too narrow."]}, "run_times": {"this_property": ["Our DFT code, PBEsol+U DFPT permittivity and Born charges with their ground state (16 atoms, 96 k-points, 384-point k-mesh for the field's response in a reduced basis, spin-polarised): 2.4 min on 16 vCPUs (AMD EPYC).", "pydefect, image-charge correction: 2 s on 4 vCPUs (AMD EPYC).", "Its runs, timed or not, include those on its reference."]}}